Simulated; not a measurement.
{"step": "BH2* → BH* + H*", "face": "Mo(110)", "about": "Part of a network of reactions for the thermal atomic layer deposition of Mo on itself. The slab was cut from the crystal at rev-vdW-DF2's lattice (a = 3.149 Å), and is 6.7 Å thick, with its lowest 50% of atoms held. In rev-vdW-DF2's tests of this slab with Cl, CO and an adatom, a finer k-mesh than the energies' moved an energy of adsorption by up to 0.03 eV (1.5%), a wider cell (where the site was the same) by 0.02 eV (0.8%), and more held layers by 0.02 eV (0.9%), where the percentages are of those energies' mean size. ", "method": "Plane-wave PAW DFT in our DFT code. rev-vdW-DF2 made the structures and vibrations, from starts that learned potentials proposed, and r²SCAN+rVV10, optB88-vdW and RPBE are single points on those structures. optB88-vdW is close kin to rev-vdW-DF2, so their agreement shows little, and RPBE has no dispersion, so it binds large fragments too weakly. A star marks what is adsorbed. Each fragment is alone in its cell on a clean face, where a film that grows is crowded and rough. Energies are electronic, with no zero-point energy unless they say so. The slab is Mo64, with its lowest 32 atoms held, in a cell of 1.12 nm² by 22.5 Å, with a dipole correction. Its k-mesh is 2×2 shifted for structures and 3×3 for energies, which are extrapolated from a Gaussian smearing of 0.2 eV. Each energy had a search for lower electronic states. rev-vdW-DF2's also tested for a magnet, and the other methods have spin only where it found one. Wavenumbers are with the slab held still, so by the reduced mass the stretch of a bond to one of its atoms is too low, by up to about half where that atom is much the lighter. Reactants and products are each at their lowest found, and apart, from runs that aren't among those timed here. Atoms count as bonded within 1.22 times the sum of their covalent radii plus 0.1 Å, and hollows of different stacking aren't told apart.", "search": "The learned potential PET-MAD began 18 scans and 40 guesses with the bonds half made, and refined the lowest, which it also tried at 24 other places. Another learned potential climbed from 32 copies of the lowest tops. DFT tried 2 of the lowest paths, and a lower one may exist. Moves between sites and conformers are taken to be faster than the step. One calculator jumped between all these structures, which is the likely cause of any warning on its trajectory's energy.", "known_errors": ["Against 15 barriers of small molecules on Ru, Rh, Ir and NiAl, derived from measurements (three are those of functionals that match molecular beams, one of them RPBE), the mean absolute error was 0.41 eV (46% of the mean size) in rev-vdW-DF2, 0.50 (55%) in r²SCAN+rVV10, 0.35 (39%) in optB88-vdW and 0.16 (18%) in RPBE. On average rev-vdW-DF2 put the 7 from the gas 0.56 eV (77%) too low, the 5 splittings on the surface 0.29 eV (31%) too low and the 3 recombinations 0.28 eV (22%) too high. In rev-vdW-DF2, 29 differences between them of over 0.2 eV (0.87 on average) were 58% off, and 86% had the right sign. So rev-vdW-DF2 missed our pass mark (0.2 eV and 25%, with differences under 50% off and 85% right in sign). RPBE met it. Trends between faces are barely tested. No measured case had a halogen, a precursor or a large ligand, or was on Mo or a silicide.", "A random 162 steps were searched again on PET-MAD alone, about three times as hard and from another seed. In rev-vdW-DF2 its top was over 0.1 eV lower (about 14% of a typical barrier) in 24, and that much higher in 11. Only 10 of the lower ones were converged saddles that lead to the products, and those were at most 0.5 eV lower.", "As a test of the program alone, VASP made r²SCAN+rVV10 single points on the same structures for 1099 steps of smaller fragments without spin. Its barriers differed from our DFT code's by a mean 0.004 eV (0.6% of their mean size), and by at most 0.03."], "outcome": "The top is a saddle that was converged on DFT's forces, with a negative curvature along its mode. DFT relaxations from its two sides gave the structures before and after it. Those could stop at 0.05 eV/Å, so either may be a shelf and no true minimum.", "top_above_the_reactants_eV": {"rev-vdW-DF2": 0.41, "r²SCAN+rVV10": 0.4, "optB88-vdW": 0.42, "RPBE": 0.38, "range": "0.04 eV, 10% of their mean size (0.02 eV without RPBE)"}, "reaction_energy_eV": {"rev-vdW-DF2": 0.1, "r²SCAN+rVV10": 0.04, "optB88-vdW": 0.12, "RPBE": 0.12, "range": "0.08 eV, of values near zero (0.08 eV without RPBE)", "signs": "agree"}, "rates": {"about": "By transition-state theory, at kT/h over the highest in free energy of the top and the two sides, with no tunnelling, diffusion or count of equivalent paths. Where two fragments meet, a constant is per site, and is to be multiplied by both coverages. The adsorbate's atoms vibrate harmonically on a rigid slab, with imaginary modes and those under 50 cm⁻¹ raised to that, which understates the entropy of what is loosely bound.", "°C": [200, 300, 400], "forward": {"rev-vdW-DF2_zero_point_change_to_the_top_eV": -0.08, "rev-vdW-DF2_prefactor_over_the_top_at_300_°C_per_s": "8.7e+12", "log10_rate_constant_per_s": {"rev-vdW-DF2": [9.3, 10.0, 10.5], "r²SCAN+rVV10": [9.4, 10.1, 10.5], "optB88-vdW": [9.2, 9.9, 10.4], "RPBE": [9.6, 10.3, 10.7], "range": [0.4, 0.4, 0.3], "range_without_RPBE": [0.2, 0.2, 0.1]}}, "backward": {"rev-vdW-DF2_zero_point_change_to_the_top_eV": -0.02, "rev-vdW-DF2_prefactor_over_the_top_at_300_°C_per_s": "1.2e+13", "log10_rate_constant_per_s": {"rev-vdW-DF2": [10.0, 10.6, 11.0], "r²SCAN+rVV10": [9.4, 10.1, 10.6], "optB88-vdW": [10.0, 10.6, 11.0], "RPBE": [10.5, 11.0, 11.3], "range": [1.1, 0.9, 0.7], "range_without_RPBE": [0.6, 0.5, 0.4]}}}, "in_rev-vdW-DF2": {"apart": {"BH2*": "B to 4 Mo; H to 1 Mo (×2)", "BH*": "B to 4 Mo; H to 1 Mo", "H*": "H to 3 Mo"}, "along_the_path": {"before": {"eV_against_the_top_on_the_structures_mesh": -0.41, "parting_B1–H2_Å": 1.25, "bonded": "B to 4 Mo; H to 1 Mo (×2)"}, "top": {"eV_against_the_top_on_the_structures_mesh": 0.0, "parting_B1–H2_Å": 1.79, "bonded": "B to 4 Mo; H to 2 Mo"}, "after": {"eV_against_the_top_on_the_structures_mesh": -0.18, "parting_B1–H2_Å": 2.47, "bonded": "B to 4 Mo; H to 3 Mo"}}, "at_the_top": {"bonds_to_the_slab_Å": {"B1–Mo(s)": [2.18, 2.21, 2.58, 2.64], "H2–Mo(s)": [1.88, 2.05]}, "own_bonds_Å": {"B1–H3": 1.21}, "bader_charge_e": -0.81, "bader_charges_e": {"B1": 0.09, "H2": -0.34, "H3": -0.56}, "work_function_eV": {"clean": 4.84, "with_it": 4.93}, "d_band_centre_of_the_bonded_atoms_when_clean_eV": -0.21, "largest_move_of_a_slab_atom_Å": 0.08, "wavenumbers_cm-1": "706i 213 375 401 499 639 822 1386 2507", "structure_Å": "B1 0.00 0.00 1.48; H2 1.76 0.30 1.34; H3 -0.12 -0.17 2.67; Mo(s) -0.94 -1.35 0.01; Mo(s) -1.78 1.24 0.07; Mo(s) 1.81 -1.30 0.06; Mo(s) 0.92 1.33 0.02"}}, "run_times": ["a search for a fragment's poses with the learned potential PET-MAD (67 atoms): 129 s on 16 vCPUs (AMD EPYC).", "a search for a step's saddles with the learned potential PET-MAD (67 atoms): 281 s on 16 vCPUs (AMD EPYC).", "rev-vdW-DF2 search for a saddle and its ends in our DFT code, with the learned potential PET-MAD choosing the steps, 2 runs (67 atoms): 476 to 567 s each on 16 vCPUs (AMD EPYC).", "rev-vdW-DF2 relaxation of a slab in our DFT code (64 atoms): 29 s on 16 vCPUs (AMD EPYC).", "rev-vdW-DF2 single point on a slab in our DFT code, with a search for lower electronic states, 3 runs (64 to 67 atoms): 19 to 384 s each on 16 vCPUs (AMD EPYC).", "r²SCAN+rVV10 single point on a slab in our DFT code, with a search for lower electronic states, 2 runs (64 to 67 atoms): 123 to 152 s each on 16 vCPUs (AMD EPYC).", "optB88-vdW single point on a slab in our DFT code, with a search for lower electronic states, 2 runs (64 to 67 atoms): 37 to 66 s each on 16 vCPUs (AMD EPYC).", "RPBE single point on a slab in our DFT code, with a search for lower electronic states, 2 runs (64 to 67 atoms): 32 to 53 s each on 16 vCPUs (AMD EPYC).", "searches for saddles and their ends with a learned potential, and not DFT (67 atoms): 13 s on one shared H100.", "rev-vdW-DF2 force constants of an adsorbate by finite differences in our DFT code (67 atoms): 395 s on 16 vCPUs (AMD EPYC)."]}